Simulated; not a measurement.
{"subject": "Diffusion of one Ru adatom on W(110) with Bi in a quarter of its top layer", "series": ["Adatoms on W(110) with Bi in a quarter of its top layer, in which the adatom changes", "Ru adatoms on W(110), with a solute in a quarter of its top layer, in which the solute changes"], "substrate": "The cell has Bi₄W₆₀ and one adatom, in 10.95 × 10.95 Å at 109°, and is 22.2 Å high. It was cut from the bcc crystal (a = 3.162 Å in r²SCAN+rVV10), with close-packed rows along x, and its lowest 32 atoms are held. The added element's arrangement is a chosen model, p(2×2), and wasn't compared with others, such as mixed, clustered or misfitted ones. The clean slab was relaxed in each semilocal method, also from one random shake, which found nothing lower by over 0.02 eV. No other reconstruction was tried, whatever the real face does.", "method": {"r²SCAN+rVV10": "Plane-wave PAW in the DFT code, with a cutoff of 450 eV (the middle of a smooth one), 3 × 3 k-points centred on Γ, Gaussian smearing of 0.15 eV extrapolated to zero, and a dipole correction. Spin is collinear, with a free moment. Each site and saddle is converged to 0.03 eV/Å on DFT's own forces, and each saddle's DFT curvature along its path is negative or nearly zero, unless a doubt says otherwise. Forces had an SCF tolerance of 1e-6 eV an atom, which is looser than the default. Each energy had the default, and the program's search for lower electronic states.", "PBEsol": "Converged in the same way at its own lattice constant (-0.2%), with a cutoff of 420 eV. r²SCAN+rVV10's points didn't give its barriers, so it had a search of its own, from those paths.", "RPBE": "Converged in the same way at its own lattice constant (+1.1%), with a cutoff of 420 eV. r²SCAN+rVV10's points didn't give its barriers, so it had a search of its own, from those paths.", "search": "The learned potential PET-MAD-S v1.6.0, corrected to this case's 70 r²SCAN+rVV10 points, proposed the structures. From 14 unlike places it found 2 sites and traced 4 paths between sites, and 5 exchanges with one surface atom, of which DFT followed the lowest if it came within about 0.6 eV of the hops. Every energy here is DFT's, but which sites a saddle joins, and the stability of each point in other directions, rest on that corrected potential.", "left_out": "The energies have no zero-point or thermal part, and no spin–orbit coupling. The cell is neutral, and the surface has no defects but those named."}, "known_errors": ["No measurement on a strained, capped, alloyed or partly covered metal was compared. Against 87 measured barriers on flat faces, mostly of metals, r²SCAN+rVV10's median error is 26% (0.08 eV), more often too high than too low, which misses our mark of 20%. Between cases that share an adatom or a substrate and differ by over 0.1 eV, it has the right order in 169 of 186 pairs, with a mean error of 47% of the mean difference. The measurements have errors too, and those of different laboratories sometimes differ severalfold. On the 67 that all three have, the median errors are 25% in r²SCAN+rVV10, 26% in PBEsol and 19% in RPBE.", "Against 26 measured adsorption energies of metal atoms, nearly all on metals, r²SCAN+rVV10's median error is 26% (0.53 eV; always guessing the measured median gives 15%), and it binds too strongly in 21. That misses our mark of 10%.", "A harder search from other starts, begun on another potential, was made for 24 random cases of this sort. It changed none of 31 barriers by over 0.03 eV, and 2 more had a value in only one of the searches. Rearranged structures are only met by chance, and it met one over 0.1 eV below the usual search's lowest in 1 of those cases. In one its lowest site was 1.6 eV (20%) higher.", "In 15 random cases on flat metals, two more layers with a finer k-mesh and more vacuum changed barriers by a mean of 0.01 eV (2% of their mean size) and at most 0.03 eV, and adsorption energies by a mean of 0.04 eV (1% or less of their mean size) and at most 0.14 eV. In 1 case the larger cell gave no barrier. In one more the two cells' lowest sites were unlike structures, 2.8 eV apart.", "In 11 random cases on flat metals, a wider cell changed barriers by a mean of 0.01 eV (3% of their mean size) and at most 0.07 eV, and adsorption energies by a mean of 0.04 eV (1% of their mean size) and at most 0.11 eV. In one more the two cells' lowest sites were unlike structures, 1.1 eV apart."], "meanings": "An adsorption energy is from the clean slab and the free atom, and is negative where the atom binds. A barrier for hopping is the highest saddle on the lowest route that was found from the adatom's lowest site to a copy of it, less that site's energy. A structure counts as rearranged, and not as a site, if an atom of the slab has left its place, or if the adatom lies over 2 Å below where it would touch the slab from above (by covalent radii).", "doubts": ["Some of these results are doubtful; see the notes after them."], "energies_eV": {"barrier for hopping, in the easiest direction": {"r²SCAN+rVV10": 1.322, "PBEsol": 1.364, "RPBE": 1.27}, "adsorption energy": {"r²SCAN+rVV10": -5.59, "PBEsol": -6.531, "RPBE": -5.159}, "energy after an exchange, from the adatom's lowest site": {"r²SCAN+rVV10": -2.12}, "adsorption energy in the rearranged structure": {"r²SCAN+rVV10": -8.452}}, "not_found": ["The barrier for exchange with a surface atom isn't given in r²SCAN+rVV10, PBEsol and RPBE. Its saddle lies 0.13, 0.15 and 0.22 eV above the lowest site, but it begins at another site, and in r²SCAN+rVV10 the lowest way to there that was traced takes about 0.44 eV."], "agreement_between_methods": ["The barrier for hopping spans 0.094 eV among these 3 methods, or 7% of their mean size.", "The adsorption energy spans 1.372 eV among these 3 methods, or 24% of their mean size.", "They agree on the sign of each energy that more than one of them gives."], "routes_in_r²SCAN+rVV10": {"barrier for hopping, in the easiest direction": "Routes of this height span the whole plane. On the corrected potential one of them has 2 moves, of 3.1 and 2.4 Å, and advances by (-1.8, 5.2) Å."}, "sites_and_saddles_in_r²SCAN+rVV10": {"lowest site": {"place": "0.4 Å from a long bridge (the lattice's own site)", "nearest_neighbours_A": "2 W at 2.43, 1 W at 2.60", "height_over_the_clean_slab's_outermost_atom_A": 0.62, "most_displaced_atom_of_the_slab": "Bi, by 0.47 Å", "adatom's_Bader_charge_e": -0.68, "adatom's_Hirshfeld_moment_muB": 0.0, "change_in_the_work_function_eV": -0.19, "atoms_around_the_adatom_A": "Ru 0.00 0.00 0.00; W -0.68 -1.53 -1.76; W 1.23 1.16 -1.75; W -1.56 1.12 -1.76; Bi 2.35 -1.60 -0.23; Bi -3.46 -1.64 -0.51; Bi 0.39 3.83 -0.52; W 0.33 -0.22 -3.89"}, "saddle of the hop": {"energy_over_the_lowest_site_eV": 1.322, "nearest_neighbours_A": "1 W at 2.21", "height_over_the_clean_slab's_outermost_atom_A": 0.72, "most_displaced_atom_of_the_slab": "Bi, by 1.05 Å, with its neighbours 1 Ru at 2.59, 1 W at 2.75, 1 W at 3.01, 1 W at 3.21 Å", "adatom's_Bader_charge_e": -0.41, "adatom's_Hirshfeld_moment_muB": 0.0, "change_in_the_work_function_eV": -0.1, "adatom's_rough_share_of_the_motion_along_the_path": 0.89, "atoms_around_the_adatom_A": "Ru 0.00 0.00 0.00; W -1.11 -0.01 -1.91; Bi 2.56 0.34 -0.11; W -0.03 -2.48 -1.84; W 0.88 2.47 -1.81; W -1.87 2.58 -1.86; Bi -3.69 -0.07 -0.46; W 2.68 -2.49 -1.85; W -2.79 -2.48 -1.91"}, "saddle of the exchange, whose barrier isn't given": {"energy_over_the_lowest_site_eV": 0.128, "nearest_neighbours_A": "2 W at 2.45, 1 W at 2.47, 1 Bi at 2.68", "height_over_the_clean_slab's_outermost_atom_A": 0.3, "most_displaced_atom_of_the_slab": "Bi, by 1.44 Å, with its neighbours 1 Ru at 2.68, 1 W at 2.84, 2 W at 2.96 Å", "adatom's_Bader_charge_e": -0.66, "adatom's_Hirshfeld_moment_muB": 0.0, "change_in_the_work_function_eV": -0.05, "adatom's_rough_share_of_the_motion_along_the_path": 0.48, "atoms_around_the_adatom_A": "Ru 0.00 0.00 0.00; W -1.60 1.19 -1.42; W 1.65 -1.11 -1.42; W -1.16 -1.65 -1.42; Bi 1.52 2.15 0.49; W -0.10 -0.15 -3.56; W -0.07 3.70 -1.46; W 3.52 1.17 -1.46"}, "end of the exchange": {"energy_over_the_lowest_site_eV": -2.12, "nearest_neighbours_A": "1 W at 2.56, 1 W at 2.65, 1 W at 2.68, 1 W at 2.69, 1 Bi at 2.69, 2 W at 2.87, 3 W at 3.00", "height_over_the_clean_slab's_outermost_atom_A": -1.25, "most_displaced_atom_of_the_slab": "Bi, by 1.66 Å, with its neighbours 1 Ru at 2.69, 1 W at 2.86, 1 W at 3.11, 1 W at 3.12 Å", "adatom's_Bader_charge_e": -0.77, "adatom's_Hirshfeld_moment_muB": 0.0, "change_in_the_work_function_eV": 0.01, "atoms_around_the_adatom_A": "Ru 0.00 0.00 0.00; W -0.86 -1.22 -2.08; W 0.99 1.40 -2.02; W -2.68 0.11 0.11; W 1.00 -2.49 0.11; Bi 0.82 1.15 2.30; W -0.82 2.75 0.18; W 2.86 0.14 0.18; W -1.73 1.37 -2.02; W 1.87 -1.18 -2.02; W -1.73 -2.45 0.06; W 1.89 2.66 0.12"}, "other site 1": {"energy_over_the_lowest_site_eV": 0.036, "nearest_neighbours_A": "1 W at 2.40, 2 W at 2.51, 1 Bi at 2.71", "height_over_the_clean_slab's_outermost_atom_A": 0.52, "most_displaced_atom_of_the_slab": "Bi, by 1.17 Å, with its neighbours 1 Ru at 2.71, 1 W at 2.89, 2 W at 2.93, 2 W at 3.39 Å", "adatom's_Bader_charge_e": -0.68, "adatom's_Hirshfeld_moment_muB": 0.0, "change_in_the_work_function_eV": -0.15, "atoms_around_the_adatom_A": "Ru 0.00 0.00 0.00; W -1.00 -1.41 -1.67; W -1.27 1.47 -1.60; W 1.81 -0.71 -1.60; Bi 1.56 2.21 0.12; W 0.05 0.08 -3.78"}, "rearranged structure": {"energy_over_the_lowest_site_eV": -2.862, "nearest_neighbours_A": "1 W at 2.57, 1 W at 2.60, 1 W at 2.65, 1 W at 2.74, 1 W at 2.84, 1 Bi at 2.84, 1 W at 2.95, 1 W at 3.09", "height_over_the_clean_slab's_outermost_atom_A": -1.21, "most_displaced_atom_of_the_slab": "W, by 2.75 Å, with its neighbours 1 W at 2.63, 1 W at 2.66, 1 W at 2.69, 1 W at 2.73, 1 W at 2.74, 1 Bi at 2.82, 1 Bi at 3.01, 1 W at 3.05, 1 W at 3.11 Å", "adatom's_Bader_charge_e": -0.72, "adatom's_Hirshfeld_moment_muB": 0.0, "change_in_the_work_function_eV": 0.08, "atoms_around_the_adatom_A": "Ru 0.00 0.00 0.00; W -0.78 -1.32 -2.07; W -2.59 0.01 0.16; W 1.08 1.26 -2.06; W -0.75 2.64 0.06; W 1.02 -2.65 0.07; Bi 2.72 -0.08 0.83; W -1.68 1.27 -2.07; W -1.70 -2.58 0.04; W 1.95 -1.32 -2.06; W 1.95 2.60 0.03"}}, "in_the_other_searches": {"PBEsol": {"lowest site": {"place": "0.4 Å from a threefold site", "nearest_neighbours_A": "2 W at 2.43, 1 W at 2.59", "size_of_the_adatom's_moment_muB": 0.0}, "saddle of the easiest hop": {"nearest_neighbours_A": "1 W at 2.21", "size_of_the_adatom's_moment_muB": 0.0}}, "RPBE": {"lowest site": {"place": "0.4 Å from a threefold site", "nearest_neighbours_A": "2 W at 2.46, 1 W at 2.63", "size_of_the_adatom's_moment_muB": 0.0}, "saddle of the easiest hop": {"nearest_neighbours_A": "1 W at 2.24", "size_of_the_adatom's_moment_muB": 0.0}}}, "clean_surface": {"work_function_eV": {"r²SCAN+rVV10": 4.3, "PBEsol": 4.23, "RPBE": 4.03}}, "free_atom": {"moment_muB": {"r²SCAN+rVV10": 4.0, "PBEsol": 4.0, "RPBE": 4.0}}, "notes_on_the_results": {"doubts": ["r²SCAN+rVV10 converged on a lower minimum than the one given, which the search's last paths don't include, so it may have missed a lower site.", "PBEsol converged on a lower minimum than the one given, which the search's last paths don't include, so it may have missed a lower site.", "RPBE converged on a lower minimum than the one given, which the search's last paths don't include, so it may have missed a lower site.", "The search met a structure in which the atom has gone beneath the surface, or displaced or reacted with its atoms, and which is 2.86 eV lower in r²SCAN+rVV10, 2.74 eV lower in PBEsol and 2.42 eV lower in RPBE. So any barriers are those of a metastable adatom, and the barrier to that structure, which wasn't calculated, may be lower.", "In r²SCAN+rVV10, PBEsol and RPBE a path between sites that is lower than the hop leads down into a rearranged structure, on the corrected potential. It wasn't counted as a hop, so the atom may well sink or react before it hops, and no rates are given.", "At the lowest site an atom far from the adatom has moved by 0.4 Å, so its energy probably depends on the cell's size.", "At the saddle of the hop an atom far from the adatom has moved by 0.4 Å, so its energy probably depends on the cell's size."]}, "run_times": ["r²SCAN+rVV10 relaxation of a bulk metal in the DFT code (1 atoms): 9 s on 8 vCPUs (AMD EPYC).", "r²SCAN+rVV10 relaxation of a clean slab (64 atoms): 387 s on 16 vCPUs (AMD EPYC).", "search for sites and paths on the learned potential PET-MAD-S v1.6.0 (65 atoms): 228 s on 8 vCPUs (AMD EPYC).", "r²SCAN+rVV10 single points that steer the search in the DFT code, 12 runs (65 atoms): 178 to 689 s each on 16 vCPUs (AMD EPYC, AMD EPYC 9755, Intel Xeon, Intel Xeon 6975P-C).", "search for sites and paths on the learned potential PET-MAD-S v1.6.0, corrected to the DFT points so far, 19 runs (65 atoms): 212 to 1,532 s each on 8 vCPUs (AMD EPYC, Intel Xeon).", "search for sites and paths on the learned potential PET-MAD-S v1.6.0, corrected to the DFT points so far (65 atoms): 704 s on 16 vCPUs (Intel Xeon).", "r²SCAN+rVV10 points that settle a minimum, and its search for lower states, in the DFT code, 5 runs (65 atoms): 446 to 1,382 s each on 16 vCPUs (AMD EPYC, AMD EPYC 9R45, Intel Xeon, Intel Xeon 6975P-C).", "r²SCAN+rVV10 points that settle a saddle, and its search for lower states, in the DFT code, 4 runs (65 atoms): 946 to 1,464 s each on 16 vCPUs (AMD EPYC, Intel Xeon).", "r²SCAN+rVV10 single point of a clean slab, with the search for lower states, in the DFT code (64 atoms): 433 s on 16 vCPUs (AMD EPYC).", "r²SCAN+rVV10 states of a free atom in the DFT code (1 atoms): 40 s on 8 vCPUs (AMD EPYC).", "r²SCAN+rVV10 single points for the adatom's vibrations in the DFT code, 2 runs (65 atoms): 212 to 252 s each on 16 vCPUs (AMD EPYC).", "PBEsol relaxation of a bulk metal in the DFT code (1 atoms): 8 s on 8 vCPUs (AMD EPYC).", "PBEsol relaxation of a clean slab, 2 runs (64 atoms): 39 to 393 s each on 16 vCPUs (Intel Xeon 6975P-C).", "PBEsol single point of a clean slab, with the search for lower states, in the DFT code (64 atoms): 290 s on 16 vCPUs (Intel Xeon 6975P-C).", "PBEsol states of a free atom in the DFT code (1 atoms): 14 s on 8 vCPUs (AMD EPYC).", "PBEsol points that settle a minimum, and its search for lower states, in the DFT code, 4 runs (65 atoms): 302 to 2,363 s each on 16 vCPUs (AMD EPYC, Intel Xeon, Intel Xeon Platinum 8488C).", "PBEsol points that settle a saddle, and its search for lower states, in the DFT code, 4 runs (65 atoms): 322 to 1,622 s each on 16 vCPUs (AMD EPYC, AMD EPYC 9755, Intel Xeon).", "PBEsol single points that steer the search in the DFT code, 3 runs (65 atoms): 66 to 325 s each on 16 vCPUs (AMD EPYC, Intel Xeon).", "PBEsol points that settle a minimum, and its search for lower states, in the DFT code (65 atoms): 31 s on one H100.", "RPBE relaxation of a bulk metal in the DFT code (1 atoms): 7 s on 8 vCPUs (AMD EPYC).", "RPBE relaxation of a clean slab, 2 runs (64 atoms): 38 to 498 s each on 16 vCPUs (AMD EPYC 9755, Intel Xeon 6975P-C).", "RPBE single point of a clean slab, with the search for lower states, in the DFT code (64 atoms): 733 s on 16 vCPUs (Intel Xeon).", "RPBE states of a free atom in the DFT code (1 atoms): 16 s on 8 vCPUs (AMD EPYC).", "RPBE points that settle a minimum, and its search for lower states, in the DFT code, 4 runs (65 atoms): 285 to 1,157 s each on 16 vCPUs (AMD EPYC 9755, Intel Xeon).", "RPBE points that settle a saddle, and its search for lower states, in the DFT code, 4 runs (65 atoms): 376 to 1,487 s each on 16 vCPUs (AMD EPYC, Intel Xeon, Intel Xeon 6975P-C).", "RPBE single points that steer the search in the DFT code, 2 runs (65 atoms): 91 to 198 s each on 16 vCPUs (AMD EPYC 9755, AMD EPYC 9R45).", "RPBE points that settle a minimum, and its search for lower states, in the DFT code (65 atoms): 37 s on one H100.", "RPBE points that settle a saddle, and its search for lower states, in the DFT code (65 atoms): 35 s on one H100.", "r²SCAN+rVV10 points that settle a minimum, and its search for lower states, in the DFT code (65 atoms): 49 s on one H100.", "r²SCAN+rVV10 points that settle a saddle, and its search for lower states, in the DFT code (65 atoms): 89 s on one H100."]}